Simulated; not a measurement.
{"formula": "CsBiO2", "space_group": "C2/c", "property": "spin–orbit splittings at the band edges", "method": {"name": "r²SCAN with spin–orbit coupling", "program": "dft", "known_error": "In our tests on 11 semiconductors with no atom heavier than tellurium, r²SCAN's split-off energies were typically 5% under the measured ones (in Carrier and Wei, arXiv:cond-mat/0403409), while its gaps are usually too narrow, and its spin splittings have had only one test against measurement (Sakano et al., arXiv:1205.3005)."}, "notes": ["The bands, and so the gap, were made self-consistent with spin–orbit coupling, with no atom moved.", "The crystal has an inversion, which with time reversal keeps every level twofold, so no band's spins are split.", "Coordinates of k are in the reciprocal axes of the conventional cell."], "values": {"r²SCAN_gap_without_the_coupling_eV": 2.74, "r²SCAN_gap_with_the_coupling_eV": 2.65, "valence_top_at": "zone-boundary point k = (0, 1, 0)", "conduction_bottom_at": "near k = (0.11, 1, 0.08)", "valence_spin_splitting_meV": 0, "valence_spin_splitting_coefficient_α_eV_Å": 0, "conduction_spin_splitting_meV": 0, "conduction_spin_splitting_coefficient_α_eV_Å": 0}, "structure": {"cell": {"a": 8.308, "b": 9.403, "c": 5.976, "beta": 122.69}, "sites": [["Cs", "4e", 0, 0.1417, 0.25], ["Bi", "4e", 0, 0.5869, 0.25], ["O", "8f", 0.1752, 0.4469, 0.208]], "relaxed_in": "r²SCAN", "starting_structure": "a calculated one from the Materials Project"}, "ground_state": {"method": "r²SCAN", "program": "dft", "energy_above_hull_meV_per_atom": 0, "magnetic_order": "none"}, "notes_on_the_results": {"notes": ["Without the coupling, neither edge is a threefold level that lies clear of the other bands, so no split-off energy is given.", "The remaining notes are on the crystal's structure and ground state.", "Without spin–orbit coupling, a wide gap in r²SCAN of an oxide of Bi is typically within about 10% of the measured edge of absorption."]}, "run_times": {"this_property": ["r²SCAN+SOC single point with band energies (8 atoms, 48 k-points, with a search for the band edges over many further k-points): 10 s on 16 vCPUs (AMD EPYC)."]}}